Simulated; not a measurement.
{"formula": "CeB4", "space_group": "P4/mbm", "property": "optical response and colour of a metal", "method": {"name": "r²SCAN", "program": "dft", "known_error": "In our tests on 21 metals, its reflectance near 633 nm missed the measured one by 4 percentage points in the median, but by 19 to 28 in copper, TiN and AuAl₂, and in an earlier test by 38 in VN."}, "notes": ["The spectrum is that of independent particles, without local fields or spin–orbit coupling. The free electrons' damping isn't calculated, but taken as 0.1 eV. The transitions between bands are smeared by 0.1 eV, and their lifetimes, which would smooth peaks and dips, are left out.", "A reflectance is a flat surface's at normal incidence, and the colour is that of its mirror reflection in daylight. They and ε are means over polarisations. The film is free-standing and has that mean ε, and the sunlight is AM1.5G. The sphere is far smaller than the wavelength, and a value for a range is a mean over photon energy.", "These are the figures of the magnetic order that is given, and can change much with that order. The plasma energy and colour can be far off if the moments are false. Correlation, which makes the electrons of a narrow f band heavier, is left out, so the real plasma energies are probably lower. r²SCAN misplaces the f levels of Ce, so the transitions from or to them are unreliable.", "The lowest plasmon is taken as the first energy at which ε₁ rises through zero with an ε₂ under 2, or under 5 if that zero is sharp. The strongest peak of energy loss can lie far higher. Over 8 eV ε₁ often grazes zero, so the plasmon can be many eV wide, and another zero could have counted. Its energy hasn't been tested against measurement.", "The remaining notes are on the crystal's structure and ground state.", "r²SCAN leaves the 4f electron of trivalent Ce at the Fermi level, which can make an insulator a metal. A partly filled 4f shell has several states in r²SCAN, and a calculation can end in one that is up to 0.1 eV per atom above the lowest."], "caution": "The crystal's structure or ground state is in some doubt; see the notes after the results.", "values": {"unscreened_plasma_energy_of_free_electrons_eV": 2.88, "least_unscreened_plasma_energy_over_polarisations_eV": 2.51, "polarisation_of_plasmon_and_onset": "along c", "lowest_plasmon_eV": 17.6, "interband_onset_eV": null, "reflectance_percent": {"450 nm": 53, "550 nm": 57, "633 nm": 49, "650 nm": 46}, "permittivity_at_633_nm": {"ε1": 16, "ε2": 20}, "interband_ε2": {"0.5 eV": 36, "0.75 eV": 28, "1 eV": 21, "1.25 eV": 18, "1.5 eV": 14, "2 eV": 23, "3 eV": 9.5, "5 eV": 8.5}, "colour_CIELAB": {"L*": 79, "a*": -5, "b*": 2, "C*": 6}, "sunlight_absorbed_by_an_opaque_piece_percent": 49, "daylight_through_a_10_nm_film_percent": 18, "width_of_hyperbolic_range_eV": 0.0, "absorption_of_a_small_sphere_in_water_um2_per_um3": {"400 to 700 nm": 16, "700 to 1350 nm": 6.1}, "mean_interband_ε2_from_800_to_2500_nm": 22}, "structure": {"cell": {"a": 7.178, "c": 4.076}, "sites": [["Ce", "4g", 0.1866, 0.6866, 0], ["B", "4e", 0, 0, 0.2021], ["B", "4h", 0.4116, 0.9116, 0.5], ["B", "8j", 0.0386, 0.1756, 0.5]], "relaxed_in": "r²SCAN", "starting_structure": "a measured one from the Crystallography Open Database"}, "ground_state": {"method": "r²SCAN", "program": "dft", "energy_above_hull_meV_per_atom": 0, "magnetic_order": "ferromagnetic", "kind_of_order_is_decided_in_this_method": false}, "notes_on_the_results": {"notes": ["The free electrons' plasma energy is 2.88 eV (2.5 across c and 3.5 along c). The plasmon is given for light polarised along c, where the crystal conducts best. That polarisation's ε₁ first rises through zero at 1.01 eV, but with an ε₂ of 16 that is too damped to count as a plasmon. The lowest zero that is sharp, or has little loss, is the plasmon at 17.60 eV.", "Up to 8 eV, the mean ε₂ of the transitions between bands has local peaks of 29 at 2.2 eV and 7.9 at 6.8 eV. For light polarised along c, the ε₂ of the transitions between bands is already over 1 at 0.3 eV, the lowest energy that is looked at, so no onset is given. A clear window, in which it stays under 1 just above the plasmon, is looked for only where the plasmon lies under 5 eV.", "At 633 nm, by axis, ε is 13 + 16i across c and 23 + 29i along c. Depending on the polarisation, it reflects 45% across c and 55% along c, a contrast of 10 points.", "The absorption of a small sphere of it in water has no strong, clear peak between 0.5 and 5 eV, but rises to 40 μm² per μm³ by 5 eV. The sphere's plasmon needs ε₁ near −3.5 and a small ε₂.", "From 7.22 eV to 8 eV, the highest that is looked at, ε₁ is negative for one polarisation and positive for another, and that is the widest of several such stretches. But to count as hyperbolic it has to be larger in size than ε₂ in both, and no such range is 0.05 eV wide. Within that stretch it comes nearest at 7.55 eV, where ε is 0.73 + 7.1i across c and −0.87 + 8.7i along c.", "The remaining notes are on the crystal's structure and ground state.", "The magnetic order is undecided, since the lowest states are too close to rank with confidence. DFT often gives a metal weak moments that the real one lacks, so this one's may not be real."]}, "run_times": {"this_property": ["r²SCAN single point with independent-particle optics (20 atoms, 400 k-points, 118 empty bands, spin-polarised): 19 min on 16 vCPUs (AMD EPYC)."]}}